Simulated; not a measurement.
{"formula": "Ba2IrCu", "space_group": "Amm2", "property": "orbital make-up of the electronic states", "method": {"name": "r²SCAN, with Löwdin's projections of the states", "program": "our DFT code", "known_error": "In our tests on 61 crystals, our DFT code and VASP agreed within 0.05 eV on a centre and 1 point on a share nine times in ten, but another choice of orbitals often changes a share by 10 to 60% of itself, and typically moves a centre by 0.1 eV, or by 0.3 for an early metal's d and 0.7 for a metal's p."}, "notes": ["Our DFT code projects the states on free atoms' orbitals, made orthogonal by Löwdin's method, and our own script averages over energy, so counts and shares are approximate.", "A shell's centre is the mean energy of the middle 80% of its filled states, over all its element's atoms, and its marks are the means around their 10% and 90% points. Its count includes its share of the bonds, so a formally empty shell has one too.", "Energies are from the Fermi level, and states are counted down to −12 eV, or −17 for Ba 5p. A shell may have gaps between its marks, so its centre is a mean and needn't be a level. Weight in a distant band can pull a mark far out, and the centre too.", "Densities of states are of both spins, and are converged to about 5%, except beside narrow peaks and in dips. Those at the Fermi level are averaged over about 0.1 eV, so beside a steep edge they take in its tail.", "The rest of the states lies in shells that aren't named, such as most elements' outer s, or in no orbital, as between the atoms. Most metals' empty p shells aren't projected on, so their neighbours' counts and shares take in part of that weight.", "The empty d shell of Ba is projected on for the shares, and not for the counts.", "The d shell of Ba is wide enough to take in part of the neighbours' states, so its weight at the Fermi level can be too high.", "These states are calculated without spin–orbit coupling, which would split Ba 5p and Ir 5d."], "caution": "The crystal's structure or ground state is in some doubt; see the notes after the results.", "values": {"filled_shells": {"Ba 5p": {"electrons_per_atom": 6.0, "centre_eV": -13.92, "lower_mark_eV": -14.3, "upper_mark_eV": -13.6}, "Ir 5d": {"electrons_per_atom": 8.7, "centre_eV": -1.79, "lower_mark_eV": -3.3, "upper_mark_eV": -0.9}, "Cu 3d": {"electrons_per_atom": 9.8, "centre_eV": -2.96, "lower_mark_eV": -3.6, "upper_mark_eV": -1.9}}, "states_at_the_fermi_level_per_eV_per_atom": 0.24, "mean_states_per_eV_per_atom_in_ranges_from_the_fermi_level": {"−1.5 to 0 eV": 0.9, "−0.3 to 0 eV": 0.54, "0 to 0.3 eV": 0.24, "0 to 1.5 eV": 0.82}, "shares_at_the_fermi_level_percent": {"Ba 5d": 39, "Ir 5d": 29, "Cu 3d": 10, "the rest": 22}, "states_at_the_fermi_level_per_eV_per_atom_of_its_element": {"Ba 5d": 0.19, "Ir 5d": 0.28, "Cu 3d": 0.099}}, "structure": {"cell": {"a": 4.663, "b": 4.725, "c": 10.772}, "sites": [["Ba", "2a", 0, 0, 0], ["Ba", "2b", 0.5, 0, 0.2904], ["Ir", "2a", 0, 0, 0.6793], ["Cu", "2b", 0.5, 0, 0.605]], "relaxed_in": "r²SCAN", "starting_structure": "a calculated one from the Alexandria database"}, "ground_state": {"method": "r²SCAN", "program": "our DFT code", "energy_above_hull_meV_per_atom": 68, "magnetic_order": "none"}, "notes_on_the_results": {"notes": ["Within 1.5 eV of the Fermi level the density of states, per eV and atom and averaged over about 0.1 eV, is highest (1.89) at −1.40 eV. It stays above half of that from −2.12 to −0.98 eV, which reaches beyond those 1.5 eV. Within 1.5 eV of the Fermi level it is lowest (0.18) at +0.05 eV.", "The remaining notes are on the crystal's structure and ground state.", "Another structure of this formula, one from OQMD in space group R3m, lies 61 meV per atom below the crystal.", "Spin–orbit coupling takes the ground state's density of states at the Fermi level from 0.24 to 0.35 per eV per atom."]}, "run_times": {"this_property": ["Our DFT code, r²SCAN single point with density of states, 2 runs (4 atoms, 8×8×8 k-mesh, 3,150-point k-mesh for the density of states): 25 to 54 s each on 16 vCPUs (Intel Xeon).", "Of these, the runs added for the analysis of the shells (methods run: r²SCAN) used 14 vCPU-minutes.", "Of these, the runs added for the analysis of the Fermi level (methods run: r²SCAN) used 6.7 vCPU-minutes.", "A calculation may also rest on runs that weren't added for it."]}}